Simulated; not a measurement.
{"formula": "LiAlOS", "space_group": "Pmc2_1", "property": "Bader charges", "method": {"name": "r²SCAN, with Bader's analysis of the density", "program": "our DFT code", "known_error": "In our tests on over 100 crystals, our DFT code's and VASP's mean charges of an element differed by 0.01 e in the median, and by about 0.3 e at most, in perchlorates, where our DFT code's match a calculation with all the electrons."}, "notes": ["A Bader charge is not an oxidation state: in a salt it's usually smaller, and in an alloy it also counts how the atoms share the space.", "Our own script averages the atoms' charges, and gives any maximum of the density on a bond between two like atoms of a non-metal or metalloid to those atoms.", "The remaining notes are on the crystal's structure and ground state.", "The gap in r²SCAN is typically 20 to 30% too narrow, by our tests."], "values": {"mean_charges_e": {"Li": 0.9, "Al": 2.48, "O": -1.74, "S": -1.64}, "mean_basin_volumes_Å3": {"Li": 3.6, "Al": 4.1, "O": 18.6, "S": 34.1}}, "structure": {"cell": {"a": 3.56, "b": 6.443, "c": 5.272}, "sites": [["Li", "2a", 0, 0.2156, 0], ["Al", "2b", 0.5, 0.376, 0.4065], ["O", "2b", 0.5, 0.3867, 0.0718], ["S", "2a", 0, 0.188, 0.5264]], "relaxed_in": "r²SCAN", "starting_structure": "a calculated one from the Open Quantum Materials Database"}, "ground_state": {"method": "r²SCAN", "program": "our DFT code", "energy_above_hull_meV_per_atom": 71, "magnetic_order": "none"}, "run_times": {"this_property": ["Our DFT code, r²SCAN single point with Bader charges (8 atoms, 320 k-points): 21 s on 4 vCPUs (Intel Xeon)."]}}